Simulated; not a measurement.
{"formula": "Ag2Al2TeS3", "space_group": "C2", "property": "relaxed structure and formation energy", "method": {"name": "r²SCAN", "program": "dft", "known_error": "On compounds other than oxides and halides in our tests, it missed measured formation enthalpies by 0.06 eV per atom and volumes by 1.6% on average. Its competing phases and elements may have used any of our builds. Put on one zero, their energies agreed within 0.13 meV per atom in nine of ten, but about one magnetic run in fifty ended in another state."}, "notes": ["A learned potential took the relaxation's first steps, and DFT finished it. No distortion of lower symmetry was looked for, except any that an order of spins or orbitals brings, so the crystal may be unstable against one.", "The values with spin–orbit coupling rest on a further run, with no atom moved. All the others leave it out.", "The hull is built from a list of measured and predicted phases of these elements, in the same method. Most of those were relaxed by a learned potential and then loosely by DFT, which in a few left the potential's cell as it was.", "In our tests the cohesive energies of 22 transition metals missed by 0.4 eV per atom on average, and a compound carries its elements' errors in proportion.", "A label such as S1 counts that element's sites, in the structure's order.", "The formation energy is relative to fcc Ag, fcc Al, trigonal Te and orthorhombic S₈.", "Our list of phases has no other structure of this formula, so none was compared.", "r²SCAN puts Cu's and Ag's filled d levels too high, so such a compound's gap is typically 0.6 to 1.1 eV too narrow, and can close."], "structure": {"cell": {"a": 12.043, "b": 5.796, "c": 6.028, "beta": 117.45}, "sites": [["Ag", "4c", 0.1412, 0, 0.8708], ["Al", "4c", 0.1313, 0.544, 0.3967], ["Te", "2a", 0, 0.3008, 0], ["S", "2b", 0, 0.7446, 0.5], ["S", "4c", 0.2496, 0.2874, 0.6989]], "relaxed_in": "r²SCAN", "before_relaxation": {"source": "a calculated one from the Open Quantum Materials Database", "space_group": "C2", "cell": {"a": 12.149, "b": 5.864, "c": 6.02, "beta": 117.3}, "sites": [["Ag", "4c", 0.1372, 0, 0.8676], ["Al", "4c", 0.1325, 0.5437, 0.3975], ["Te", "2a", 0, 0.3002, 0], ["S", "2b", 0, 0.7418, 0.5], ["S", "4c", 0.2497, 0.2865, 0.7015]]}}, "values": {"formation_energy_eV_per_atom": -0.766, "energy_above_hull_meV_per_atom": 49, "cohesive_energy_eV_per_atom": 3.77, "band_gap_eV": 2.07, "gap_is_direct": false, "least_direct_gap_eV": 2.1, "density_g_per_cm3": 4.39, "volume_Å3_per_atom": 23.34, "magnetic_order": "none", "formation_energy_with_spin_orbit_eV_per_atom": -0.763, "band_gap_with_spin_orbit_eV": 2.02, "least_direct_gap_with_spin_orbit_eV": 2.07, "dimensions_of_bonding": 3, "is_polar": true, "nearest_neighbours_Å": {"Al–S": 2.27, "Ag–S": 2.56, "Al–Te": 2.59}, "neighbours": {"Ag": "3 S (1 at 2.56 and 2 at 2.61 Å) and 1 Te at 2.79 Å [AgS₃Te, with angles of 96 to 125°]", "Al": "3 S at 2.27 Å and 1 Te at 2.59 Å [AlS₃Te tetrahedron, angles 106 to 112°]", "Te": "2 Al at 2.59 Å and 2 Ag at 2.79 Å", "S1": "2 Al at 2.27 Å (118° apart) and 2 Ag at 2.56 Å", "S2": "2 Al at 2.27 Å (116° apart) and 2 Ag at 2.61 Å"}, "shortest_distances_of_other_pairs_Å": {"Ag–Ag": 3.73, "Ag–Al": 3.77, "Al–Al": 3.85}, "lowest_mixture_of_other_formulas": [{"formula": "Al2S3", "space_group": "I4_1/amd", "share_of_atoms": 0.625, "formation_energy_eV_per_atom": -1.244, "structure_is_from": "the Materials Project"}, {"formula": "Ag2Te", "space_group": "P2_1/c", "share_of_atoms": 0.375, "formation_energy_eV_per_atom": -0.103, "structure_is_from": "our own calculations"}], "energy_above_that_mixture_meV_per_atom": 49}, "notes_on_the_results": {"notes": ["Through its 1 Te and 3 S, Ag shares corners with 4 Ag (Ag–S/Te–Ag 91 to 109°) and 8 Al. Through its 1 Te and 3 S, Al shares corners with 8 Ag and 4 Al (Al–S/Te–Al 114 to 118°).", "No moments survive from a start with parallel spins.", "The band gap is indirect, from a point near k = (0.63, 0, 0.32) to Γ. The least direct gap lies at Γ. Here k is in the reciprocal axes of the conventional cell."]}, "run_times": {"relaxation_and_ground_state": ["The learned potential PET-MAD, first guess at the structure, which DFT may not use (8 atoms): 9 s on 4 vCPUs (Intel Xeon).", "r²SCAN single point, 3 runs (8 atoms): from 7 s (32 k-points) to 17 s (200 k-points) on 4 vCPUs (AMD EPYC), summing to 38 s.", "r²SCAN relaxation (8 atoms, 60 k-points, 4 steps): 14 s on 4 vCPUs (AMD EPYC).", "r²SCAN single point with band energies, 2 runs (8 atoms, 60 k-points): 18 s (bands at 55 k-points) and 20 s (bands at 87 k-points) on 4 vCPUs (AMD EPYC).", "r²SCAN+SOC single point with band energies (8 atoms, 32 k-points, bands at 12 k-points): 20 s on 4 vCPUs (AMD EPYC).", "Together these used 7.9 vCPU-minutes."]}}